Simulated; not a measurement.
{"formula": "NpCo2", "space_group": "R3m", "property": "altermagnetism and spin splitting", "method": {"name": "r²SCAN", "program": "dft", "known_error": "Its classing of a given order agreed with a second analysis for all 137 antiferromagnets in our tests, so it is as sure as the calculated order and structure."}, "notes": ["The values leave out spin–orbit coupling.", "The remaining notes are on the crystal's structure and ground state.", "r²SCAN puts the magnetic metals Cr, Fe and Co too low in energy beside many of their compounds, so one that has been made can seem unstable, most of all where that element is among its competing phases.", "A partly filled 5f shell has several states in r²SCAN, and a calculation can end in one that is up to 0.1 eV per atom above the lowest, with another gap and another ranking of the magnetic orders. In our tests, r²SCAN's volumes for metals with moments on uranium, plutonium or americium ran from 6% too small to 15% too large. An order of the 5f electrons can distort a crystal far more here than it really does: in our tests it strained a cubic one by 3.5%.", "The moments on neptunium are the spins alone, without the orbital moment, which opposes the spin and is usually as large or larger. The real moments on neptunium, and their order, may be quite different, and in many such metals they vanish.", "DFT can miss strong correlation in the 5f bands of neptunium, so the real states at the Fermi level may be quite different.", "r²SCAN can give a metal moments that are too large, or that the real one lacks, and can choose the wrong order."], "caution": "The crystal's structure or ground state is in some doubt; see the notes after the results.", "structure": {"cell": {"a": 4.843, "c": 13.175}, "sites": [["Np", "3a", 0, 0, 0], ["Np", "3a", 0, 0, 0.2412], ["Co", "3a", 0, 0, 0.6144], ["Co", "9b", 0.1667, 0.8333, 0.4513]], "relaxed_in": "r²SCAN", "starting_structure": "a measured one from the Crystallography Open Database"}, "values": {"is_altermagnet": false, "largest_spin_moment_within_a_sphere_μB": 3.33, "best_other_order_less_best_altermagnet_meV_per_magnetic_atom": -85}, "measured": ["Measured on NpCo2 (cubic Laves phase (MgCu2 type), Fd-3m): ordered moment 0.5 μB (for Np, neutron diffraction or Mössbauer).", "Measured on NpCo2 (Laves phase, Fd-3m): ordered moment 0.5 μB (polycrystal, for Np, 5 K, field-induced ferromagnetic state above 25 kOe, neutron diffraction)."], "ground_state": {"method": "r²SCAN", "program": "dft", "energy_above_hull_meV_per_atom": 2, "magnetic_order": "antiferromagnetic"}, "notes_on_the_results": {"notes": ["In the calculated order, spins are parallel out to 2.56 Å, and opposed in all of the Co1–Co2 pairs at 2.64 Å and in all of the Co1–Np2 pairs at 2.85 Å. An element's sites are numbered as they come in the structure. The real crystal's pattern can be another.", "It isn't an altermagnet, since a translation takes one spin's atoms to the other's, which makes the two spins' bands the same at every k-point. Of the orders that were searched, the best altermagnet lies 85 meV per Np or Co atom higher. That compares the best order of each sort on the structure and k-points of the search's rougher runs, and so leaves out what each gains by relaxing.", "The remaining notes are on the crystal's structure and ground state.", "The crystal's relaxation began in space group Fd-3m with 6 atoms in the primitive cell, and didn't keep that symmetry.", "Against the structure on which the magnetic orders were first compared, the lowest one's relaxation strains the crystal by up to 7.2% and shifts atoms by up to 0.08 Å."]}}